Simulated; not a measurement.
{"formula": "La3AgSiSe7", "space_group": "P6_3", "property": "lattice thermal conductivity", "of": {"temperature_K": 600}, "method": {"name": "the phonons' Boltzmann equation with three-phonon, four-phonon and isotope scattering, and wave-like tunnelling between branches, on forces from r²SCAN", "program": "The DFT code, phono3py 4.13 and FourPhonon 1.3, with our own scripts for the force constants", "known_error": "In our test of r²SCAN near 300 K on 7 crystals with such strongly damped phonons, it was typically a factor of 1.4 from the measured value, and mostly too low."}, "notes": ["The conductivity is a mean over directions, for the perfect lattice as it is at 0 K, whether or not that survives to this temperature.", "The force constants were fitted to the forces in 58 randomly displaced supercells, with Born charges found by perturbation theory with r²SCAN.", "The strongest bonds set the cubic forces' share, which says little of a loosely held atom.", "The carriers' medians are weighted by the heat that each mode carries, and that of the free path needn't be the product of the other two. These medians follow whichever modes still carry the heat, so more scattering can raise them.", "Branches are counted from the lowest at each wavevector.", "The phonons' mesh has 275 wavevectors, and a listed mode's share of the heat is that of all its equivalent wavevectors together. The modes nearest Γ also stand for the longer waves that the mesh misses, so their shares, and those of the lowest frequencies, depend on the mesh.", "Tunnelling between branches is in the conductivity, and is left out of the shares of the heat and of the medians.", "An element's sites are numbered in the order in which the structure lists them.", "Wavevectors q are in the reciprocal axes of the conventional cell.", "The remaining notes are on the crystal's structure and ground state.", "r²SCAN puts Cu's and Ag's filled d levels too high, so such a compound's gap is typically 0.6 to 1.1 eV too narrow, and can close."], "caution": "Some of these results are doubtful; see the notes after them.", "structure": {"cell": {"a": 10.9, "c": 6.103}, "sites": [["Ag", "2a", 0, 0, 0], ["La", "6c", 0.1247, 0.3578, 0.4606], ["Si", "2b", "1/3", "2/3", 0.8696], ["Se", "2b", "1/3", "2/3", 0.2381], ["Se", "6c", 0.0916, 0.266, 0.9745], ["Se", "6c", 0.1125, 0.5884, 0.7249]], "relaxed_in": "r²SCAN", "starting_structure": "a measured one from the Crystallography Open Database"}, "values": {"conductivity_W_per_m_K": 0.82, "conductivity_by_axis_W_per_m_K": {"a": 0.71, "b": 0.71, "c": 1.0}, "isotopically_pure_conductivity_W_per_m_K": 0.82, "conductivity_in_100_nm_grains_W_per_m_K": 0.71, "conductivity_by_axis_within_one_100_nm_grain_W_per_m_K": {"a": 0.62, "b": 0.62, "c": 0.9}, "frequency_below_which_heat_is_carried_in_100_nm_grains_cm-1": {"50%": 38, "90%": 84}, "percent_of_heat_by_the_lowest_three_branches_in_100_nm_grains": 63, "lattice_thermal_diffusivity_mm2_per_s": 0.52, "isochoric_heat_capacity_MJ_per_m3_K": 1.56, "heat_carriers": {"median_free_path_nm": 12, "median_speed_km_per_s": 2.0, "median_lifetime_ps": 6.3, "percent_of_heat_capacity_that_carries_half_the_heat": 0.79}, "frequency_below_which_heat_is_carried_cm-1": {"50%": 33, "90%": 76}, "percent_of_heat_by_frequency_cm-1": {"0 to 20": 24, "20 to 40": 36, "40 to 60": 25, "60 to 80": 7, "80 to 100": 3, "100 to 120": 2, "over 120": 4}, "percent_of_heat_by_branch": {"1": 22, "2": 28, "3": 17, "4": 5, "5": 5, "6": 5, "7 to 72": 17}, "modes_that_carry_the_most_heat": [{"branch": 3, "at": "q = (1/5, 0, 0)", "equivalent_wavevectors": 6, "frequency_cm-1": 28, "speed_km_per_s": 3.6, "lifetime_ps": 10, "percent_of_heat": 6.3}, {"branch": 2, "at": "q = (1/5, 0, 1/11)", "equivalent_wavevectors": 12, "frequency_cm-1": 19, "speed_km_per_s": 2.1, "lifetime_ps": 15, "percent_of_heat": 5.2}, {"branch": 1, "at": "q = (1/5, 0, 0)", "equivalent_wavevectors": 6, "frequency_cm-1": 15, "speed_km_per_s": 2.1, "lifetime_ps": 24, "percent_of_heat": 5.1}, {"branch": 2, "at": "q = (1/5, 0, 0)", "equivalent_wavevectors": 6, "frequency_cm-1": 16, "speed_km_per_s": 2.2, "lifetime_ps": 20, "percent_of_heat": 4.6}, {"branch": 3, "at": "q = (1/5, 0, 1/11)", "equivalent_wavevectors": 12, "frequency_cm-1": 33, "speed_km_per_s": 2.6, "lifetime_ps": 8.4, "percent_of_heat": 4.5}, {"branch": 1, "at": "q = (1/5, 0, 1/11)", "equivalent_wavevectors": 12, "frequency_cm-1": 19, "speed_km_per_s": 2.1, "lifetime_ps": 11, "percent_of_heat": 3.7}, {"branch": 2, "at": "q = (0, 0, 1/11)", "equivalent_wavevectors": 2, "frequency_cm-1": 11, "speed_km_per_s": 2.2, "lifetime_ps": 49, "percent_of_heat": 2.6}, {"branch": 1, "at": "q = (0, 0, 1/11)", "equivalent_wavevectors": 2, "frequency_cm-1": 11, "speed_km_per_s": 2.1, "lifetime_ps": 47, "percent_of_heat": 2.4}], "heat_capacity_weighted_anharmonic_linewidth_percent_of_frequency": 4.2, "that_linewidth_without_four_phonon_scattering_percent": 2.4, "cubic_forces_at_classical_thermal_displacements_percent_of_harmonic": 26, "four_phonon_percent_of_heat_carrying_phonons_scattering": 11, "tunnelling_percent_of_conductivity": 27}, "ground_state": {"method": "r²SCAN", "program": "dft", "energy_above_hull_meV_per_atom": 0, "magnetic_order": "none"}, "notes_on_the_results": {"notes": ["The conductivity would be 13% higher without four-phonon scattering, and unchanged in the relaxation-time approximation.", "Our own correction for the longest sound waves, which phono3py's mesh samples poorly, gives 11% of the conductivity.", "The grains' walls are taken to scatter every phonon. The conductivity in grains includes 0.22 W/(m K) of tunnelling, which was calculated again with the walls' scattering added to the modes' widths. The values by axis within one grain include tunnelling.", "Tunnelling isn't calculated again for the mean values without four-phonon scattering and with one isotope of each element, but is held at 0.22 W/(m K).", "By the fitted force constants, the lowest optical mode at Γ is 34 cm⁻¹, moving the atoms mostly along c, with 82% of its kinetic energy on Ag and 10% on La; and the lowest mode of the waves that double the cell, at M, is 29 cm⁻¹, moving the atoms mostly along c, with 74% of its kinetic energy on Ag and 17% on Se (14% on Se2). Under 40 cm⁻¹ the fit can be off by tens of cm⁻¹, and can hide a weak instability. A mode can be low because its atoms are heavy, so these shares needn't show which atom is held most loosely.", "At 600 K its phonons are strongly damped. Heat then also shifts their frequencies, which is left out, and can change the value by a third or more.", "A separate calculation of its harmonic spectrum, by frozen waves, found no imaginary mode at its own wavevectors.", "The remaining notes are on the crystal's structure and ground state.", "Its volume ends 8% larger than in the measured structure from which it began, which is beyond the usual error."]}, "run_times": {"this_property": ["Drawing of randomly displaced supercells: 2 s on 4 vCPUs (AMD EPYC).", "r²SCAN single point, 62 runs: from 17 s (72 atoms, 4 k-points) to 2.1 min (120 atoms, 9 k-points) on 16 vCPUs, summing to 47 min.", "r²SCAN DFPT permittivity and Born charges with their ground state (24 atoms, 45 k-points, further k-points of its own for the field's response): 64 s on 16 vCPUs (AMD EPYC).", "phono3py and FourPhonon, phonon Boltzmann transport with three-phonon scattering and randomly sampled four-phonon processes, after a fit of force constants to given forces (24 atoms, 275 three-phonon q-points): 4.0 min on 16 vCPUs (AMD EPYC).", "Together these used 14 vCPU-hours."]}}